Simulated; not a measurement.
{"formula": "Cu2In2SeS3", "space_group": "C2", "property": "elastic stiffness", "method": {"name": "r²SCAN, from the stresses under strains of about 1% with the atoms relaxed, at 0 K", "program": "dft", "known_error": "In our tests of r²SCAN on semiconductors and insulators without moments, the bulk modulus was typically 6% from the measured one (167 crystals), and the shear modulus 4%, mostly too high (57)."}, "notes": ["The constants are the independent ones, in Voigt's notation, with x along a and y in the plane of a and b.", "The first three moduli are a polycrystal's, as Hill's means of Reuss's and Voigt's bounds, and they give the sound speeds and the Debye temperature. The hydrostatic bulk modulus is a single crystal's, in the limit of zero pressure. The minimum conductivity is Cahill's estimate of what vibrations alone would carry in the same solid fully disordered, at high temperature, and isn't the crystal's.", "An elastically stable crystal can still have unstable vibrations.", "The remaining notes are on the crystal's structure and ground state.", "r²SCAN puts Cu's and Ag's filled d levels too high, so such a compound's gap is typically 0.6 to 1.1 eV too narrow, and can close."], "values": {"bulk_modulus_GPa": 70.3, "shear_modulus_GPa": 26.2, "young_modulus_GPa": 70.0, "poisson_ratio": 0.33, "elastically_stable": true, "elastic_constants_GPa": {"C11": 108, "C12": 60.1, "C13": 45.6, "C22": 90.7, "C23": 59.8, "C33": 103, "C44": 36.9, "C55": 23.9, "C66": 36.9, "C15": -11.3, "C25": 0.4, "C35": 10.9, "C46": 0.8}, "density_g_per_cm3": 5.02, "hydrostatic_bulk_modulus_GPa": 70.3, "bulk_modulus_bounds_GPa": [70.3, 70.3], "shear_modulus_bounds_GPa": [23.8, 28.6], "universal_anisotropy_index": 1.0, "bulk_over_shear_modulus": 2.68, "young_moduli_along_x_y_z_GPa": [60.1, 43.1, 57.1], "linear_compressibilities_along_x_y_z_per_TPa": [4.51, 4.78, 4.95], "longitudinal_sound_speed_km_per_s": 4.58, "transverse_sound_speed_km_per_s": 2.29, "mean_sound_speed_km_per_s": 2.56, "debye_temperature_K": 273, "minimum_lattice_thermal_conductivity_W_per_m_K": 0.65}, "structure": {"cell": {"a": 12.567, "b": 5.592, "c": 5.586, "beta": 116.3}, "sites": [["Cu", "4c", 0.1324, 0, 0.3984], ["In", "4c", 0.1263, 0.4806, 0.8718], ["Se", "2a", 0, 0.7727, 0], ["S", "2b", 0, 0.2086, 0.5], ["S", "4c", 0.25, 0.7367, 0.7243]], "relaxed_in": "r²SCAN", "starting_structure": "a calculated one from the Open Quantum Materials Database"}, "ground_state": {"method": "r²SCAN", "program": "dft", "energy_above_hull_meV_per_atom": 3, "magnetic_order": "none"}, "run_times": {"this_property": ["r²SCAN relaxation in a fixed cell for the elastic constants, 8 runs (8 atoms, 12×12×12 k-mesh): from 2.4 min (6 steps) to 4.8 min (5 steps) on 16 vCPUs (AMD EPYC), summing to 32 min."]}}